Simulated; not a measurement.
{"material": "amorphous SiO₂/largely crystalline HfO₂ with an oxide layer of 75% P and 25% Nd", "family": "dipole layers between amorphous silica and largely crystalline hafnia", "design": {"dopant": "P", "codopant": "Nd", "share": 25}, "added_cations_1e14_per_cm2": {"Nd": 1.81, "P": 5.44}, "method": "Learned potentials made this structure. NEP89 quenched the two films, and PET-MAD relaxed them, and then, with every mass set to 25 u, melted the middle of the stack at 5000 K, held it at 3200 K for 4.5 ps, cooled it to 1400 K in 9 ps and then to 100 K, and relaxed it. r²SCAN in our DFT code at 500 eV (PAW, Γ point, dipole correction) then relaxed it for up to 12 steps, towards 0.12 eV/Å. Atoms tagged 0 stayed where the potentials put them, and those tagged 2 moved as one body. The undoped stacks' and crystalline oxides' values were calculated beforehand in our DFT code, with the same PAW files. A threshold shift is the vacuum step of a blank, which is the same stack with a layer of HfO₂, less this stack's. The learned potential is poor for open 4f shells, so it melted La in place of Nd, and only the DFT relaxation tells the two apart. There Nd is trivalent, with its 4f electrons held in the core, so their levels are left out of the gap. In trials with P alone, no chain of bonds joined the silica to the hafnia in 3 of 16 cells. The shift of such a cell is that of two separate faces with the oxide between them, and not of a bonded gate stack.", "check_against_measurements": "This method missed its check: for six elements, differences between mean shifts were 0.32 V off, where 0.25 was allowed and predicting no change gives 0.44. That supports a large change's direction, and not its size. The other quantities are unchecked. No measured shift was compared for Nd. No measured shift was compared for P.", "limits": "There is no silicon channel, gate metal or fixed charge, and the layer was put at the interface by hand. The potentials have no explicit long-range electrostatics. PET-MAD's energies favour large dipoles more than r²SCAN's do, so it probably exaggerates differences between layers. The slab's free faces can set its gap. The melt's height is fixed by an assumed volume for each oxide, which the added thickness mostly repeats.", "note": "This is one small glass. Its step scatters from glass to glass by 0.6 to 1.2 V, depending on the layer, so only the mean of many is a prediction. A state's shares are as our DFT code divides it among the atoms, and another division would give other shares.", "caution": "Some of these results are doubtful; see the notes after them.", "zero_of_the_shifts": "The blank only adds HfO₂ to HfO₂, which should shift nothing, yet its vacuum step lies 0.26 ± 0.05 V from that of the stack with no layer, for an unknown cause. So the zero of these shifts is unsure by about that much, and those from the blank were mostly more negative than the measured ones.", "threshold_shift_of_all_cells_V": {"mean": -0.706, "standard_error": 0.099, "cells": 126, "mean_from_the_stack_with_no_layer": -0.432}, "r2SCAN": {"vacuum_step_hafnia_less_silica_eV": -0.372, "slab_gap_eV": 4.097, "highest_filled_state_shares": {"O": 0.95, "Si": 0.0, "Hf": 0.05, "P": 0.0, "Nd": 0.0}, "lowest_empty_state_shares": {"O": 0.44, "Si": 0.01, "Hf": 0.5, "P": 0.02, "Nd": 0.03}, "threshold_shift_V": -1.33, "largest_force_left_eV_per_angstrom": 0.12, "dopants": {"Nd": {"effective_coordination_number": 5.17, "oxygen_bond_angstrom": 2.381, "share_of_its_oxygens_on_Si": 0.15, "share_of_its_oxygens_on_Hf": 0.46}, "P": {"effective_coordination_number": 3.92, "oxygen_bond_angstrom": 1.536, "share_of_its_oxygens_on_Si": 0.26, "share_of_its_oxygens_on_Hf": 0.43}}, "Si_O_Si_bridges": 43, "oxygens_on_one_Si": 10, "O_O_bonds": 0}, "structure_from_the_learned_potentials": {"cell_angstrom": [10.5, 10.5, 30.0], "elements": "O O O O O Si Si Si Si O Si Si O O O O O O O O Si Si O O Si Si O O O O Si O O Si Si O O Si O O Si Si Si Si O Si O O O O O O Si Si O O O Si O O O O O Si O O O O O Si O O Hf O Hf Hf Hf Hf O O O O O O O O O O O Hf O O O O O O O O O O O O O O Hf Hf Hf O O O O O Hf Hf Hf O O O O O Hf Hf Hf Hf Hf Hf O Hf O Hf Hf O O O O O Hf Hf O O Hf O O O O P P O O O O P O P P Nd O O O O O O O O O O O O Nd P", "tags": "01101001111001001110010101100011110000111111101110000111000000000011100122111121112121122122212112121221121221212121121212212222112211112122211211111111111111111111111111", "positions_angstrom": [[1.5, 6.109, 8.563], [0.161, 1.779, 12.007], [8.684, 0.127, 12.247], [9.453, 1.032, 5.236], [10.312, 7.805, 12.638], [4.208, 8.184, 6.241], [9.647, 2.476, 6.031], [9.224, 7.373, 11.5], [1.165, 8.661, 12.302], [3.928, 9.691, 10.823], [8.007, 4.988, 9.342], [3.072, 6.487, 8.43], [7.533, 4.379, 7.932], [0.68, 3.232, 14.111], [8.498, 3.562, 5.618], [2.8, 2.696, 7.555], [2.551, 1.347, 9.995], [2.595, 1.482, 13.315], [5.416, 7.69, 11.415], [9.347, 2.106, 7.594], [7.524, 4.675, 6.346], [1.058, 1.79, 13.384], [7.769, 8.031, 7.675], [5.892, 4.293, 11.862], [6.704, 9.218, 7.705], [10.482, 6.5, 8.811], [7.995, 8.351, 11.051], [3.265, 4.152, 5.471], [8.193, 6.123, 5.961], [9.105, 8.671, 5.435], [5.616, 2.744, 12.3], [7.544, 4.497, 13.731], [9.359, 0.649, 9.759], [7.482, 4.743, 12.098], [9.963, 10.041, 5.747], [0.976, 9.902, 5.228], [5.645, 8.907, 6.52], [2.952, 1.328, 8.42], [4.891, 1.756, 11.224], [9.094, 0.814, 16.667], [6.642, 7.781, 10.32], [3.87, 8.057, 10.969], [9.978, 0.51, 11.249], [6.848, 5.059, 15.087], [9.574, 5.202, 8.996], [2.338, 2.895, 5.998], [0.59, 9.829, 11.32], [3.674, 6.902, 9.854], [7.071, 6.308, 9.702], [3.351, 7.867, 7.594], [0.69, 3.065, 5.866], [9.98, 10.101, 7.37], [4.397, 5.188, 6.109], [4.069, 0.713, 10.324], [6.108, 8.863, 9.209], [7.756, 6.197, 15.795], [5.934, 4.643, 5.906], [2.359, 10.478, 5.843], [3.961, 5.355, 7.677], [3.424, 9.337, 5.421], [2.252, 0.192, 7.475], [2.692, 1.472, 5.248], [4.458, 0.77, 8.683], [8.807, 7.499, 6.568], [10.143, 7.243, 7.431], [4.354, 6.725, 5.494], [10.208, 7.299, 10.193], [8.409, 6.098, 12.08], [8.032, 4.066, 10.684], [9.003, 0.622, 8.151], [7.481, 0.161, 7.721], [2.465, 7.853, 11.786], [3.952, 4.935, 24.343], [5.102, 3.184, 24.768], [7.538, 8.477, 20.479], [7.856, 4.868, 20.619], [10.164, 9.098, 18.954], [7.659, 1.306, 20.491], [10.352, 3.194, 24.772], [9.631, 1.786, 20.356], [1.41, 10.06, 21.057], [4.566, 4.147, 18.54], [2.66, 3.192, 24.719], [1.792, 9.285, 13.672], [5.423, 4.935, 22.954], [9.653, 4.974, 19.905], [2.074, 5.25, 18.534], [5.422, 8.437, 22.952], [10.349, 10.193, 24.767], [7.649, 7.877, 16.763], [7.907, 10.191, 24.717], [7.949, 8.441, 22.76], [5.424, 1.438, 22.949], [7.911, 2.421, 18.637], [2.658, 10.189, 24.714], [0.504, 0.476, 18.645], [9.48, 7.912, 17.532], [2.702, 1.444, 22.76], [0.972, 2.974, 18.819], [2.7, 8.442, 22.755], [6.708, 7.711, 18.564], [5.1, 10.188, 24.764], [5.097, 6.686, 24.767], [7.76, 9.561, 15.645], [2.772, 3.386, 18.044], [1.288, 10.194, 23.242], [1.13, 1.456, 20.454], [7.951, 4.94, 22.762], [10.348, 6.69, 24.768], [6.878, 4.835, 18.852], [7.906, 6.694, 24.718], [6.768, 6.57, 20.967], [6.541, 3.188, 23.242], [6.18, 3.026, 17.849], [1.291, 3.194, 23.244], [6.673, 10.162, 21.182], [9.397, 7.987, 20.391], [7.952, 1.443, 22.761], [8.337, 10.09, 19.298], [7.91, 3.191, 24.719], [1.043, 5.026, 20.248], [3.95, 8.437, 24.34], [9.201, 8.44, 24.345], [5.317, 6.187, 18.928], [6.537, 6.687, 23.243], [9.204, 4.94, 24.346], [2.656, 6.692, 24.71], [3.956, 1.437, 24.343], [1.48, 6.779, 21.098], [9.806, 2.032, 18.109], [6.539, 10.189, 23.242], [0.172, 8.442, 22.955], [1.401, 3.32, 21.2], [6.959, 3.157, 21.107], [4.465, 6.422, 17.111], [1.542, 8.257, 18.829], [9.204, 1.443, 24.346], [2.632, 8.37, 20.518], [0.174, 1.446, 22.956], [2.701, 4.937, 22.758], [1.286, 6.691, 23.239], [0.414, 8.936, 15.706], [5.657, 1.434, 19.381], [0.172, 4.942, 22.953], [5.67, 8.134, 15.788], [4.701, 6.972, 15.659], [7.852, 0.556, 15.863], [0.692, 5.302, 15.502], [3.334, 7.308, 15.131], [7.195, 2.091, 12.294], [10.2, 3.204, 16.44], [0.789, 3.804, 15.556], [6.535, 3.889, 16.142], [1.227, 9.96, 14.979], [4.232, 0.966, 18.995], [1.527, 7.076, 16.742], [6.571, 1.17, 16.411], [4.147, 7.188, 20.099], [3.127, 1.87, 19.649], [8.131, 1.212, 14.423], [3.922, 10.026, 19.271], [5.065, 2.618, 13.771], [0.368, 0.65, 14.424], [5.377, 5.828, 14.805], [6.304, 10.432, 13.254], [2.194, 3.374, 16.114], [2.402, 10.446, 15.79], [4.166, 1.63, 17.524], [4.346, 0.769, 14.724], [7.515, 0.767, 13.023]]}, "structure_after_r2SCAN": {"cell_angstrom": [10.5, 10.5, 30.0], "elements": "O O O O O Si Si Si Si O Si Si O O O O O O O O Si Si O O Si Si O O O O Si O O Si Si O O Si O O Si Si Si Si O Si O O O O O O Si Si O O O Si O O O O O Si O O O O O Si O O Hf O Hf Hf Hf Hf O O O O O O O O O O O Hf O O O O O O O O O O O O O O Hf Hf Hf O O O O O Hf Hf Hf O O O O O Hf Hf Hf Hf Hf Hf O Hf O Hf Hf O O O O O Hf Hf O O Hf O O O O P P O O O O P O P P Nd O O O O O O O O O O O O Nd P", "tags": "01101001111001001110010101100011110000111111101110000111000000000011100122111121112121122122212112121221121221212121121212212222112211112122211211111111111111111111111111", "positions_angstrom": [[1.5, 6.109, 8.563], [0.181, 1.664, 12.009], [8.656, 0.038, 12.174], [9.453, 1.032, 5.236], [10.307, 7.724, 12.637], [4.208, 8.184, 6.241], [9.647, 2.476, 6.031], [9.208, 7.316, 11.503], [1.158, 8.577, 12.286], [3.926, 9.652, 10.805], [8.03, 4.966, 9.335], [3.072, 6.487, 8.43], [7.533, 4.379, 7.932], [0.722, 3.125, 14.028], [8.498, 3.562, 5.618], [2.8, 2.696, 7.555], [2.536, 1.313, 9.987], [2.666, 1.36, 13.24], [5.418, 7.659, 11.416], [9.347, 2.106, 7.594], [7.524, 4.675, 6.346], [1.133, 1.672, 13.354], [7.769, 8.031, 7.675], [5.924, 4.247, 11.77], [6.704, 9.218, 7.705], [10.48, 6.484, 8.804], [7.989, 8.303, 11.057], [3.265, 4.152, 5.471], [8.193, 6.123, 5.961], [9.105, 8.671, 5.435], [5.621, 2.714, 12.249], [7.585, 4.319, 13.65], [9.376, 0.624, 9.744], [7.509, 4.664, 12.052], [9.963, 10.041, 5.747], [0.976, 9.902, 5.228], [5.645, 8.907, 6.52], [2.952, 1.328, 8.42], [4.887, 1.729, 11.184], [9.147, 0.642, 16.559], [6.642, 7.75, 10.32], [3.876, 8.019, 10.961], [9.982, 0.43, 11.232], [6.852, 4.838, 15.006], [9.588, 5.175, 8.956], [2.338, 2.895, 5.998], [0.572, 9.733, 11.295], [3.717, 6.87, 9.835], [7.087, 6.279, 9.697], [3.351, 7.867, 7.594], [0.69, 3.065, 5.866], [9.98, 10.101, 7.37], [4.397, 5.188, 6.109], [4.05, 0.678, 10.321], [6.118, 8.84, 9.208], [7.783, 5.944, 15.726], [5.934, 4.643, 5.906], [2.359, 10.478, 5.843], [3.961, 5.355, 7.677], [3.424, 9.337, 5.421], [2.252, 0.192, 7.475], [2.692, 1.472, 5.248], [4.458, 0.77, 8.683], [8.807, 7.499, 6.568], [10.143, 7.243, 7.431], [4.354, 6.725, 5.494], [10.179, 7.263, 10.184], [8.392, 6.041, 12.071], [8.096, 4.013, 10.649], [9.003, 0.622, 8.151], [7.481, 0.161, 7.721], [2.452, 7.791, 11.726], [4.033, 4.62, 24.181], [5.183, 2.869, 24.606], [7.654, 8.194, 20.308], [7.9, 4.562, 20.468], [10.236, 8.873, 18.712], [7.739, 1.014, 20.331], [10.433, 2.879, 24.61], [9.71, 1.498, 20.203], [1.501, 9.769, 20.894], [4.617, 3.971, 18.446], [2.741, 2.877, 24.557], [1.813, 9.157, 13.648], [5.504, 4.621, 22.792], [9.695, 4.665, 19.764], [2.11, 5.046, 18.375], [5.502, 8.122, 22.79], [10.43, 9.878, 24.605], [7.719, 7.662, 16.61], [7.988, 9.876, 24.556], [8.03, 8.126, 22.598], [5.504, 1.124, 22.787], [7.985, 2.201, 18.512], [2.738, 9.874, 24.553], [0.59, 0.272, 18.469], [9.553, 7.64, 17.338], [2.782, 1.129, 22.598], [1.052, 2.782, 18.706], [2.78, 8.128, 22.593], [6.805, 7.463, 18.409], [5.18, 9.873, 24.603], [5.178, 6.371, 24.605], [7.904, 9.357, 15.472], [2.844, 3.194, 17.913], [1.368, 9.879, 23.08], [1.224, 1.161, 20.289], [8.031, 4.625, 22.6], [10.429, 6.375, 24.606], [6.949, 4.6, 18.697], [7.986, 6.379, 24.556], [6.846, 6.285, 20.804], [6.622, 2.873, 23.08], [6.246, 2.833, 17.767], [1.372, 2.879, 23.082], [6.765, 9.863, 21.012], [9.522, 7.769, 20.183], [8.033, 1.128, 22.599], [8.4, 9.827, 19.102], [7.99, 2.876, 24.557], [1.08, 4.699, 20.088], [4.031, 8.122, 24.178], [9.281, 8.126, 24.184], [5.393, 5.974, 18.807], [6.618, 6.372, 23.081], [9.284, 4.625, 24.184], [2.737, 6.378, 24.549], [4.036, 1.122, 24.181], [1.54, 6.455, 20.934], [9.881, 1.852, 17.995], [6.619, 9.874, 23.08], [0.253, 8.128, 22.794], [1.481, 3.012, 21.051], [7.004, 2.853, 20.945], [4.478, 6.259, 17.004], [1.596, 8.001, 18.673], [9.285, 1.128, 24.185], [2.642, 8.045, 20.391], [0.254, 1.131, 22.794], [2.782, 4.623, 22.596], [1.367, 6.377, 23.077], [0.632, 8.863, 15.806], [5.717, 1.187, 19.186], [0.252, 4.627, 22.792], [5.758, 7.93, 15.675], [4.756, 6.799, 15.554], [7.927, 0.347, 15.739], [0.753, 5.186, 15.426], [3.399, 7.16, 15.014], [7.189, 2.015, 12.227], [10.245, 3.079, 16.352], [0.832, 3.688, 15.474], [6.527, 3.64, 16.017], [1.374, 9.866, 14.979], [4.309, 0.728, 18.736], [1.696, 6.868, 16.648], [6.616, 0.898, 16.278], [4.235, 6.988, 19.967], [3.195, 1.6, 19.422], [8.187, 1.102, 14.339], [4.003, 9.783, 18.891], [5.077, 2.642, 13.717], [0.483, 0.547, 14.444], [5.404, 5.634, 14.71], [6.284, 10.396, 13.235], [2.236, 3.217, 16.002], [2.601, 10.372, 15.686], [4.268, 1.497, 17.301], [4.461, 0.791, 14.726], [7.512, 0.7, 12.965]]}, "notes_on_the_results": {"known_limit": "Where our DFT code holds a lanthanide's 4f shell in the core, it uses pslibrary's PAW files with an added f projector. That projector was set by agreement with VASP, so a repeat in VASP isn't wholly independent. "}, "run_times": ["melt and quench of 2 cells with the learned potential PET-MAD, 64 runs (170 atoms): 2,519 to 5,143 s each on 4 vCPUs (AMD EPYC, Intel Xeon).", "r²SCAN relaxation in our DFT code, 127 runs (170 atoms): 147 to 1,183 s each on 16 vCPUs (AMD EPYC, Intel Xeon).", "HSE06 single point in our DFT code, 4 runs (170 atoms): 701 to 963 s each on 16 vCPUs (Intel Xeon).", "r²SCAN relaxation in our DFT code (170 atoms): 905 s on 16 vCPUs (Intel Xeon)."]}